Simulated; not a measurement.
{"material": "amorphous In₈₅Si₁₅ oxide", "nominal_atomic_percent": {"In": 33.01, "O": 61.17, "Si": 5.83}, "how_its_cells_were_made": "The learned potential PET-MAD-S 1.6 cooled 6 melts of about 103 atoms (starting temperature 3100 to 3600 K) at 68 to 79 K/ps, with its pressure corrected to DFT's, to 45% of their starting temperature, and then to 300 K in a few ps. VASP, in r²SCAN+rVV10 without spin, then relaxed each glass's atoms and volume at 0 K. Springs kept the hot anions from pairing. So fast a quench leaves more disorder than a real glass has, and the composition may really crystallise or unmix.", "cell": "Number 5 of 6. One cell's values scatter about the glass's.", "atoms_in_the_cell": {"In": 34, "O": 63, "Si": 6}, "structure": {"method": "A learned potential's quench, last relaxed in r²SCAN+rVV10 by our DFT code.", "cubic_cell_side_angstrom": 11.174, "positions_angstrom": {"In": [[5.95, 10.34, 11.17], [3.37, 5.74, 8.15], [4.98, 5.36, 3.36], [8.96, 2.87, 7.49], [2.0, 7.06, 10.98], [0.38, 4.17, 6.86], [2.87, 2.4, 2.91], [7.68, 10.9, 6.91], [2.0, 2.23, 8.89], [6.7, 2.31, 5.27], [10.25, 3.76, 3.92], [10.98, 9.7, 6.04], [9.36, 9.98, 0.57], [6.61, 2.59, 2.24], [1.89, 10.64, 0.15], [3.83, 0.08, 6.0], [4.64, 7.66, 5.84], [0.5, 10.2, 2.95], [6.87, 7.62, 1.56], [7.32, 7.59, 9.38], [10.01, 7.34, 3.25], [10.63, 0.46, 8.89], [5.17, 5.3, 11.07], [5.12, 2.14, 8.33], [11.17, 2.3, 0.84], [1.54, 6.88, 5.19], [1.04, 1.32, 5.59], [3.57, 8.37, 2.58], [9.25, 6.12, 6.87], [6.08, 10.28, 3.67], [8.29, 4.72, 1.06], [1.42, 5.15, 2.12], [0.02, 4.73, 9.99], [2.24, 9.46, 8.24]], "O": [[2.22, 8.92, 10.23], [10.33, 8.92, 2.01], [9.36, 4.23, 5.81], [0.36, 8.62, 7.83], [4.68, 2.0, 1.54], [1.5, 0.14, 9.3], [10.34, 9.61, 9.94], [2.82, 1.09, 4.43], [5.76, 0.84, 6.52], [10.21, 4.25, 0.58], [4.03, 0.04, 11.0], [0.18, 6.19, 6.53], [8.42, 1.5, 6.07], [2.34, 10.03, 2.11], [0.07, 1.99, 7.39], [0.04, 6.99, 9.96], [6.74, 0.98, 3.57], [2.27, 1.59, 0.89], [9.18, 7.67, 8.43], [5.68, 3.53, 4.05], [4.88, 5.37, 6.7], [7.56, 2.87, 0.14], [7.66, 8.78, 3.24], [8.92, 7.46, 5.19], [0.4, 8.48, 4.45], [7.36, 5.87, 7.83], [5.4, 9.5, 1.86], [8.78, 1.53, 9.24], [0.87, 3.32, 5.08], [5.27, 8.75, 10.02], [8.6, 3.32, 2.76], [7.08, 6.19, 10.9], [6.22, 1.16, 9.76], [3.76, 2.53, 10.1], [4.93, 6.85, 1.82], [3.75, 6.37, 10.05], [6.28, 6.98, 4.65], [7.05, 9.4, 5.58], [6.72, 3.38, 7.22], [9.93, 4.54, 8.34], [7.68, 8.84, 0.04], [0.08, 5.71, 3.65], [0.22, 2.46, 9.99], [3.22, 4.38, 2.78], [10.91, 0.08, 4.52], [1.78, 10.59, 6.45], [7.84, 0.3, 0.34], [5.6, 7.84, 7.68], [8.46, 6.42, 2.24], [0.71, 3.06, 2.58], [6.1, 4.54, 1.57], [1.92, 7.22, 1.86], [2.81, 7.46, 6.98], [9.69, 10.57, 7.34], [6.9, 9.91, 8.53], [11.02, 0.18, 1.0], [5.33, 4.41, 9.03], [3.33, 1.85, 7.32], [3.42, 6.86, 4.26], [4.2, 10.12, 7.87], [1.65, 4.98, 0.08], [4.37, 9.54, 4.69], [1.81, 4.37, 8.39]], "Si": [[7.49, 8.07, 4.72], [3.8, 1.59, 0.25], [5.41, 9.23, 8.48], [10.58, 8.22, 9.08], [7.65, 1.54, 10.43], [6.11, 4.87, 7.65]]}}, "density": {"method": "The volume that VASP's r²SCAN+rVV10 gave after the learned potential's quench.", "known_error": "It was 4% from the measured density (root mean square) in 45 oxide glasses and dense films.", "g_per_cm3": 6.05}, "thermal_conductivity": {"method": "Calculated by the harmonic theory of Allen and Feldman, in r²SCAN+rVV10 without spin, by our plane-wave PAW DFT code. That relaxed the cell's atoms again at its volume, to 0.003 eV/Å, and found its force constants by perturbation theory, at 500 eV and Γ. They were interpolated to 4×4×4 wavevectors, with the long-ranged forces of the Born charges. A mode's diffusivity sums its couplings to the others by the heat flux, and we gave that sum's delta function a Gaussian's standard deviation of 0.99 meV, which is four spacings of the lower half of the modes. The modes have Bose–Einstein statistics, and the structure is frozen at every temperature. Anharmonicity, the long free paths of sound waves, any electrons' heat and a film's interfaces are left out.", "known_error": "It usually reads low, and it failed its check on films. For about 55 bulk oxide glasses at room temperature, it gave a median 0.8 of the measured value, and 0.65 to 1.1 for eight in ten. About a quarter of those were measured as diffusivities, which we multiplied by our own heat capacities. For 19 oxide and nitride films the median was 0.8 too, but that range was 0.5 to 1.6, and it predicted the changes between one laboratory's films no better than assuming none. In–Zn and In–Ga–Zn oxides read 0.45 to 0.75, and no oxide of Hf or Zr could be checked. Other temperatures are nearly unchecked, and the cold values can be much lower still, as Si₃N₄'s was at 100 K.", "cautions": ["Some of these results are doubtful; see the notes after them."], "at_300_k_w_per_m_k": 0.654, "along_x_y_and_z_at_300_k_w_per_m_k": [0.638, 0.675, 0.65], "by_temperature_w_per_m_k": {"100 K": 0.396, "150 K": 0.504, "200 K": 0.574, "250 K": 0.622, "300 K": 0.654, "400 K": 0.694, "500 K": 0.715, "600 K": 0.728}, "notes_on_the_results": {"cautions": ["In this cell, some interpolated modes away from Γ are imaginary, and are left out."]}}, "dielectric_response": {"method": "Perturbation theory in r²SCAN+rVV10 by our DFT code, on a shifted 2×2×2 mesh, with the ions' part from the harmonic modes at Γ. One soft mode can dominate that part in a cell.", "known_error": "These weren't themselves checked against measurements. In 356 oxide cells both constants were a median 2% above those of a method in VASP, whose static constant erred by about 25% against measured oxides. That one was 1.6 to 1.8 times too high for five of nine films with much La or Zr, and only 0.4 to 0.6 of the four highest measured constants, those of Nb₂O₅, SrTa₂O₆, LaLuO₃ and a bismuth borate.", "electronic_dielectric_constant": 4.0, "static_dielectric_constant": 14.3, "mean_born_charges_e": {"In": 3.22, "O": -2.04, "Si": 3.17}}, "run_times": ["r²SCAN+rVV10 relaxation, perturbation theory with a field and Allen–Feldman sums in our DFT code (103 atoms): 651 s on 16 vCPUs (AMD EPYC)."]}